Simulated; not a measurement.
{"formula": "CaRh4In6", "space_group": "I-42m", "property": "optical response and colour of a metal", "method": {"name": "r²SCAN", "program": "dft", "known_error": "In our tests on 21 metals, its reflectance near 633 nm missed the measured one by 4 percentage points in the median, but by 19 to 28 in copper, TiN and AuAl₂, and in an earlier test by 38 in VN."}, "notes": ["The spectrum is that of independent particles, without local fields or spin–orbit coupling. The free electrons' damping isn't calculated, but taken as 0.1 eV. The transitions between bands are smeared by 0.1 eV, and their lifetimes, which would smooth peaks and dips, are left out.", "A reflectance is a flat surface's at normal incidence, and the colour is that of its mirror reflection in daylight. They and ε are means over polarisations. The film is free-standing and has that mean ε, and the sunlight is AM1.5G. The sphere is far smaller than the wavelength, and a value for a range is a mean over photon energy.", "The lowest plasmon is taken as the first energy at which ε₁ rises through zero with an ε₂ under 2, or under 5 if that zero is sharp. The strongest peak of energy loss can lie far higher. Over 8 eV ε₁ often grazes zero, so the plasmon can be many eV wide, and another zero could have counted. Its energy hasn't been tested against measurement."], "structure": {"cell": {"a": 6.902, "c": 9.923}, "sites": [["Ca", "2a", 0, 0, 0], ["Rh", "8i", 0.1714, 0.1714, 0.4244], ["In", "4c", 0, 0.5, 0], ["In", "8i", 0.1791, 0.1791, 0.7073]], "relaxed_in": "r²SCAN", "starting_structure": "a calculated one from the Alexandria database"}, "values": {"unscreened_plasma_energy_of_free_electrons_eV": 2.86, "polarisation_of_plasmon_and_onset": "none, as they are those of the mean ε", "lowest_plasmon_eV": 11.18, "interband_onset_eV": null, "reflectance_percent": {"450 nm": 44, "550 nm": 56, "633 nm": 57, "650 nm": 58}, "permittivity_at_633_nm": {"ε1": -4.7, "ε2": 16}, "interband_ε2": {"0.5 eV": 85, "0.75 eV": 48, "1 eV": 41, "1.25 eV": 26, "1.5 eV": 20, "2 eV": 16, "3 eV": 9.7, "5 eV": 6.6}, "plasmonic_quality_−ε1/ε2_at_633_nm": 0.29, "colour_CIELAB": {"L*": 79, "a*": -1, "b*": 10, "C*": 10}, "sunlight_absorbed_by_an_opaque_piece_percent": 41, "daylight_through_a_10_nm_film_percent": 31, "width_of_hyperbolic_range_eV": 0.0, "absorption_of_a_small_sphere_in_water_um2_per_um3": {"400 to 700 nm": 22, "700 to 1350 nm": 5.9}, "mean_interband_ε2_from_800_to_2500_nm": 41}, "ground_state": {"method": "r²SCAN", "program": "dft", "energy_above_hull_meV_per_atom": 95, "magnetic_order": "none"}, "notes_on_the_results": {"notes": ["The free electrons' plasma energy is 2.86 eV (2.8 across c and 2.9 along c). With the transitions between bands, the lowest plasmon lies at 11.18 eV, where the mean ε₁ rises through zero and ε₂, with the free electrons' part, is 1.1.", "The mean ε₂ of the transitions between bands is already over 1 at 0.3 eV, the lowest energy that is looked at, so no onset is given. A clear window, in which it stays under 1 just above the plasmon, is looked for only where the plasmon lies under 5 eV.", "At 633 nm, depending on the polarisation, it reflects 59% across c and 53% along c, a contrast of 7 points by the unrounded values.", "The absorption of a small sphere of it in water has no strong, clear peak between 0.5 and 5 eV, but rises to 70 μm² per μm³ by 5 eV. The sphere's plasmon needs ε₁ near −3.5 and a small ε₂.", "From 1.63 eV to 1.79 eV, ε₁ is negative for one polarisation and positive for another, and that is the widest of several such stretches. But to count as hyperbolic it has to be larger in size than ε₂ in both, and no such range is 0.05 eV wide. Within that stretch it comes nearest at 1.68 eV, where ε is −5.1 + 20i across c and 0.91 + 17i along c."]}, "run_times": {"this_property": ["r²SCAN single point with independent-particle optics (11 atoms, 245 k-points, 172 bands, k·p interpolation between the k-points): 2.5 min on 4 vCPUs (AMD EPYC)."]}}